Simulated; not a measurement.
{"material": "P-3m1 Sb₂Te(0001) on P-3m1 Ta₂C(0001)", "family": "joints between two conductors", "design": {"substrate": "Ta2C", "film": "Sb2Te", "fit": 1}, "method": "One abrupt interface between two stoichiometric slabs in vacuum, at 0 K, with the film strained to the substrate. Indices are on the axes of each space group's standard setting. Each crystal was relaxed beforehand in r²SCAN+rVV10 in VASP. The learned potential PET-MAD ranked its faces and endings, and with D3 chose the arrangement, and but for magnetic metals and some other magnets set the film's thinning and inner displacements and each slab's far face, which DFT holds as they are. r²SCAN+rVV10 in our DFT code (PAW, 480 eV, dipole correction) relaxed up to 6 Å on each side of the interface, and the same atoms of each slab alone, for up to three pairs of endings. The values are those of the pair with the highest work of separation less the cost of its two cuts, which is the potential's less what the bare slabs gain in DFT.", "check_against_measurements": {"summary": "The works were compared with published values for 30 pairs. The 6 pairs of solid elements, whose values rest on estimated surface energies, were 0.27 J/m² off (root mean square), but the 24 of a metal on a carbide, nitride or boride, mostly measured as liquid drops and then raised by 28% (the median by which the solid metals' calculated surface energies exceed their liquids' measured surface tensions), were 1.3 J/m² too high on average, and their differences hardly beat predicting none (1.15 against 1.26 J/m²). The work functions of 41 faces, nearly all of elements, were 0.31 eV off, and 0.11 eV too low on average. Works between other compounds, and the distance, are unchecked. About a fifth of the library was added after this comparison: most of its magnets, ordered alloys and semimetals, every crystal of over 24 atoms, and those with Pr, Nd or a noble gas.", "properties": {"work of separation": {"bar": "missed, with an error in a change of 1.18 J/m², against a bar of 0.45 and 1.44 for predicting no change", "least_change_taken_as_resolved": "1.45 J/m²"}, "contact potential": {"bar": "missed, with an error in a change of 0.41 eV, against a bar of 0.30 and 0.82 for predicting no change", "least_change_taken_as_resolved": "0.45 eV"}}}, "warnings": ["Nothing tests how far the two crystals would react in time, or whether this interface could be grown. Other faces, endings or oxygen contents can give very different values."], "caution": "Some of these results are doubtful; see the notes after them.", "substrate": {"formula": "Ta2C", "space_group": "P-3m1", "lattice_lengths_A": [3.103, 3.103, 4.935], "face": "(0001)", "cells_in_the_ending": 1, "outer_planes_before_relaxing": "Ta, C at 1.3 Å, Ta at 2.5 Å", "on_the_relaxed_bare_face": "each element's outermost atom lies at a depth of 0.0 Å for Ta and 1.2 Å for C", "bare_work_function_eV": 5.05}, "film": {"formula": "Sb2Te", "space_group": "P-3m1", "lattice_lengths_A": [4.316, 4.316, 17.768], "face": "(0001)", "cells_in_the_ending": 1, "outer_planes_before_relaxing": "Sb, Sb at 1.5 Å", "on_the_relaxed_bare_face": "each element's outermost atom lies at a depth of 0.0 Å for Sb and 8.2 Å for Te", "note": "The lattice lengths are the unstrained crystal's, and the bare levels the strained film's.", "bare_work_function_eV": 4.11}, "fit": "7 cells of Sb₂Te(0001) on 13 of Ta₂C(0001), with [41-50] along [7-5-20], in 108.4 Å² and 180 atoms; the film is strained by −2.0% and −2.0% in the plane and +3.4% along its normal", "values": {"work_of_separation_J_per_m2": 2.0, "shortest_distance_across_A": 2.72, "contact_potential_eV": -0.94}, "standard_errors": {"contact_potential_eV": 0.1}, "definitions": {"work_of_separation_J_per_m2": "The energy to part the interface into two relaxed slabs, with the film still strained.", "shortest_distance_across_A": "The shortest distance between an atom of the substrate and one of the film.", "contact_potential_eV": "The film's work function less the substrate's, on the bare faces that join.", "standard_errors": "Rough allowances for tied endings, a field in a slab, charge in r²SCAN's bands or a semimetal's gap on the k-mesh. They aren't statistical, and leave out the method's own error."}, "search": ["the learned potential PET-MAD, with D3's dispersion, relaxed 32 placings of 2 pairs of endings, and has a work of separation of 2.22 J/m² for this one", "Ta₂C ends, before relaxing and in one cell of its face, in Ta, C at 1.3 Å, Ta at 2.5 Å", "Sb₂Te ends, before relaxing and in one cell of its face, in Sb, Sb at 1.5 Å"], "other_endings": ["in the same DFT with Sb₂Te ending in Te, Sb at 1.7 Å, which ranks 0.06 J/m² behind: contact potential −0.93 eV and work of separation 1.94 J/m², with a bare work function of 4.12 eV for Sb₂Te and Te–Ta nearest across (its joined cell's furthest atom, of Te, moved 0.55 Å)"], "bonding": "shortest distance across 2.72 Å (Sb–Ta, the film's atom first); contacts within 1.17 times their covalent radii and 0.7 Å of both atoms' shortest: Sb–Ta 17.5 per nm² at 2.72–3.34 Å", "structure": {"cell_A": [[-3.103, 10.748, 0.0], [-7.757, -8.061, 0.0], [0.0, 0.0, 44.8]], "symbols": "Ta C Ta Ta C Ta Ta C Ta Ta C Ta Ta C Ta Ta C Ta Ta C Ta Ta C Ta Ta C Ta Ta C Ta Ta C Ta Ta C Ta Ta C Ta Ta C Ta Ta C Ta Ta C Ta Ta C Ta Ta C Ta Ta C Ta Ta C Ta Ta C Ta Ta C Ta Ta C Ta Ta C Ta Ta C Ta Ta C Ta Ta C Ta Ta C Ta Ta C Ta Ta C Ta Ta C Ta Ta C Ta Ta C Ta Ta C Ta Ta C Ta Ta C Ta Ta C Ta Ta C Ta Ta C Ta Te Sb Te Sb Te Sb Sb Sb Sb Te Sb Te Sb Te Sb Sb Sb Sb Te Sb Te Sb Te Sb Sb Sb Sb Te Sb Te Sb Te Sb Sb Sb Sb Te Sb Te Sb Te Sb Sb Sb Sb Te Sb Te Sb Te Sb Sb Sb Sb Te Sb Te Sb Te Sb Sb Sb Sb", "substrate_atoms": 117, "positions_from_the_learned_potential_A": [[-4.65, -4.47, 7.27], [-6.2, -5.37, 8.54], [-6.2, -3.58, 9.79], [-4.65, -4.48, 12.2], [-6.21, -5.37, 13.45], [-6.21, -3.58, 14.71], [-4.65, -4.49, 17.1], [-6.21, -5.37, 18.33], [-6.2, -3.59, 19.55], [-6.2, -1.79, 7.27], [-7.75, -2.68, 8.54], [-7.75, -0.89, 9.79], [-6.21, -1.79, 12.2], [-7.76, -2.69, 13.45], [-7.76, -0.9, 14.71], [-6.2, -1.79, 17.09], [-7.75, -2.69, 18.32], [-7.76, -0.92, 19.56], [-7.76, 0.9, 7.27], [-9.3, 0.0, 8.54], [-9.3, 1.8, 9.79], [-7.76, 0.9, 12.2], [-9.31, 0.0, 13.45], [-9.31, 1.79, 14.71], [-7.76, 0.9, 17.14], [-9.31, 0.0, 18.39], [-9.31, 1.78, 19.67], [-3.1, -1.79, 7.27], [-4.65, -2.68, 8.54], [-4.65, -0.89, 9.79], [-3.1, -1.79, 12.2], [-4.65, -2.69, 13.45], [-4.65, -0.9, 14.71], [-3.09, -1.79, 17.12], [-4.65, -2.7, 18.32], [-4.66, -0.92, 19.57], [-4.65, 0.9, 7.27], [-6.2, 0.0, 8.54], [-6.2, 1.8, 9.79], [-4.65, 0.9, 12.2], [-6.21, 0.0, 13.45], [-6.21, 1.79, 14.71], [-4.65, 0.9, 17.13], [-6.2, -0.0, 18.37], [-6.21, 1.77, 19.63], [-6.2, 3.59, 7.27], [-7.75, 2.69, 8.54], [-7.75, 4.48, 9.79], [-6.21, 3.58, 12.2], [-7.76, 2.69, 13.45], [-7.76, 4.48, 14.71], [-6.2, 3.57, 17.14], [-7.76, 2.69, 18.4], [-7.76, 4.49, 19.58], [-1.55, 0.9, 7.27], [-3.1, 0.0, 8.54], [-3.1, 1.8, 9.79], [-1.55, 0.9, 12.2], [-3.1, 0.0, 13.45], [-3.1, 1.79, 14.71], [-1.56, 0.89, 17.14], [-3.1, -0.01, 18.4], [-3.09, 1.78, 19.64], [-3.1, 3.59, 7.27], [-4.65, 2.69, 8.54], [-4.65, 4.48, 9.79], [-3.1, 3.58, 12.2], [-4.65, 2.69, 13.45], [-4.65, 4.48, 14.71], [-3.11, 3.57, 17.14], [-4.65, 2.68, 18.43], [-4.66, 4.48, 19.64], [-4.65, 6.27, 7.27], [-6.2, 5.38, 8.54], [-6.2, 7.17, 9.79], [-4.65, 6.27, 12.2], [-6.21, 5.37, 13.45], [-6.21, 7.17, 14.71], [-4.64, 6.26, 17.14], [-6.21, 5.36, 18.37], [-6.21, 7.17, 19.56], [-9.31, 3.59, 7.27], [-10.85, 2.69, 8.54], [-7.75, -6.27, 9.79], [-9.31, 3.58, 12.2], [0.0, 0.0, 13.45], [-7.76, -6.27, 14.71], [-9.31, 3.56, 17.13], [-3.1, 10.73, 18.4], [-7.74, -6.28, 19.58], [-7.76, -4.47, 7.27], [-1.55, 2.69, 8.54], [-1.55, 4.48, 9.79], [-7.76, -4.48, 12.2], [-1.55, 2.69, 13.45], [-1.55, 4.48, 14.71], [-7.77, -4.49, 17.1], [-1.55, 2.69, 18.38], [-1.53, 4.47, 19.58], [-9.31, -1.79, 7.27], [-3.1, 5.38, 8.54], [-3.1, 7.17, 9.79], [-9.31, -1.79, 12.2], [-3.1, 5.37, 13.45], [-3.1, 7.17, 14.71], [-9.32, -1.79, 17.12], [-3.09, 5.37, 18.4], [-3.1, 7.17, 19.66], [-3.1, 8.96, 7.27], [-4.65, 8.07, 8.54], [-1.55, -0.89, 9.79], [-3.1, 8.96, 12.2], [-4.65, 8.06, 13.45], [-1.55, -0.9, 14.71], [-3.1, 8.95, 17.15], [-4.64, 8.05, 18.39], [-1.55, -0.91, 19.67], [-5.98, -6.09, 37.53], [-8.86, 2.23, 35.81], [-0.22, 0.56, 33.8], [-5.98, -6.09, 31.84], [-8.86, 2.22, 30.1], [-0.22, 0.56, 27.42], [-6.01, -6.06, 25.77], [-8.84, 2.19, 23.69], [-0.16, 0.51, 22.02], [-6.64, 1.2, 37.53], [-6.42, -1.23, 35.81], [-8.64, -0.21, 33.8], [-6.64, 1.2, 31.84], [-6.42, -1.23, 30.1], [-8.64, -0.21, 27.42], [-6.64, 1.2, 25.85], [-6.4, -1.22, 23.78], [-8.72, -0.21, 22.03], [-4.87, 5.04, 37.53], [-4.65, 2.61, 35.81], [-6.87, 3.63, 33.8], [-4.87, 5.04, 31.84], [-4.65, 2.61, 30.1], [-6.87, 3.63, 27.42], [-4.87, 5.02, 25.86], [-4.65, 2.61, 23.86], [-6.76, 3.51, 21.97], [-4.21, -2.25, 37.53], [-7.09, 6.07, 35.81], [-6.2, -3.66, 33.8], [-4.2, -2.26, 31.84], [-7.09, 6.06, 30.1], [-6.2, -3.66, 27.42], [-4.23, -2.29, 25.77], [-7.06, 6.04, 23.77], [-6.2, -3.68, 22.26], [-2.43, 1.58, 37.53], [-2.21, -0.84, 35.81], [-4.43, 0.18, 33.8], [-2.43, 1.58, 31.84], [-2.21, -0.85, 30.1], [-4.43, 0.18, 27.42], [-2.46, 1.58, 25.86], [-2.18, -0.8, 23.69], [-4.37, 0.37, 21.99], [-8.42, -2.64, 37.53], [-8.19, -5.06, 35.81], [-2.65, 4.02, 33.8], [-8.41, -2.64, 31.84], [-8.19, -5.07, 30.1], [-2.66, 4.01, 27.42], [-8.38, -2.63, 25.77], [-8.22, -5.06, 23.77], [-2.84, 3.97, 21.97], [-3.1, 8.88, 37.53], [-2.88, 6.45, 35.81], [-5.09, 7.47, 33.8], [-3.09, 8.88, 31.84], [-2.87, 6.45, 30.1], [-5.09, 7.47, 27.42], [-3.1, 8.87, 25.79], [-2.91, 6.45, 23.69], [-5.06, 7.55, 22.03]], "relaxed_positions_A": [[-4.65, -4.47, 7.27], [-6.2, -5.37, 8.54], [-6.2, -3.58, 9.79], [-4.65, -4.48, 12.2], [-6.21, -5.37, 13.45], [-6.21, -3.58, 14.71], [-4.65, -4.49, 17.12], [-6.21, -5.38, 18.35], [-6.2, -3.59, 19.58], [-6.2, -1.79, 7.27], [-7.75, -2.68, 8.54], [-7.75, -0.89, 9.79], [-6.21, -1.79, 12.2], [-7.76, -2.69, 13.45], [-7.76, -0.9, 14.71], [-6.21, -1.8, 17.12], [-7.75, -2.69, 18.35], [-7.75, -0.91, 19.59], [-7.76, 0.9, 7.27], [-9.3, 0.0, 8.54], [-9.3, 1.8, 9.79], [-7.76, 0.9, 12.2], [-9.31, 0.0, 13.45], [-9.31, 1.79, 14.71], [-7.76, 0.89, 17.16], [-9.31, 0.0, 18.42], [-9.32, 1.78, 19.72], [-3.1, -1.79, 7.27], [-4.65, -2.68, 8.54], [-4.65, -0.89, 9.79], [-3.1, -1.79, 12.2], [-4.65, -2.69, 13.45], [-4.65, -0.9, 14.71], [-3.09, -1.8, 17.15], [-4.66, -2.7, 18.35], [-4.67, -0.92, 19.59], [-4.65, 0.9, 7.27], [-6.2, 0.0, 8.54], [-6.2, 1.8, 9.79], [-4.65, 0.9, 12.2], [-6.21, 0.0, 13.45], [-6.21, 1.79, 14.71], [-4.65, 0.89, 17.15], [-6.2, -0.0, 18.37], [-6.21, 1.76, 19.64], [-6.2, 3.59, 7.27], [-7.75, 2.69, 8.54], [-7.75, 4.48, 9.79], [-6.21, 3.58, 12.2], [-7.76, 2.69, 13.45], [-7.76, 4.48, 14.71], [-6.21, 3.57, 17.15], [-7.76, 2.68, 18.42], [-7.77, 4.5, 19.6], [-1.55, 0.9, 7.27], [-3.1, 0.0, 8.54], [-3.1, 1.8, 9.79], [-1.55, 0.9, 12.2], [-3.1, 0.0, 13.45], [-3.1, 1.79, 14.71], [-1.56, 0.88, 17.16], [-3.1, -0.01, 18.42], [-3.07, 1.79, 19.64], [-3.1, 3.59, 7.27], [-4.65, 2.69, 8.54], [-4.65, 4.48, 9.79], [-3.1, 3.58, 12.2], [-4.65, 2.69, 13.45], [-4.65, 4.48, 14.71], [-3.11, 3.58, 17.15], [-4.66, 2.68, 18.43], [-4.67, 4.5, 19.64], [-4.65, 6.27, 7.27], [-6.2, 5.38, 8.54], [-6.2, 7.17, 9.79], [-4.65, 6.27, 12.2], [-6.21, 5.37, 13.45], [-6.21, 7.17, 14.71], [-4.65, 6.26, 17.16], [-6.21, 5.36, 18.38], [-6.22, 7.16, 19.59], [-9.31, 3.59, 7.27], [-10.85, 2.69, 8.54], [-7.75, -6.27, 9.79], [-9.31, 3.58, 12.2], [0.0, 0.0, 13.45], [-7.76, -6.27, 14.71], [-9.31, 3.56, 17.15], [-3.11, 10.73, 18.42], [-7.75, -6.26, 19.59], [-7.76, -4.47, 7.27], [-1.55, 2.69, 8.54], [-1.55, 4.48, 9.79], [-7.76, -4.48, 12.2], [-1.55, 2.69, 13.45], [-1.55, 4.48, 14.71], [-7.77, -4.49, 17.12], [-1.56, 2.69, 18.38], [-1.53, 4.48, 19.6], [-9.31, -1.79, 7.27], [-3.1, 5.38, 8.54], [-3.1, 7.17, 9.79], [-9.31, -1.79, 12.2], [-3.1, 5.37, 13.45], [-3.1, 7.17, 14.71], [-9.33, -1.79, 17.15], [-3.1, 5.37, 18.41], [-3.1, 7.17, 19.71], [-3.1, 8.96, 7.27], [-4.65, 8.07, 8.54], [-1.55, -0.89, 9.79], [-3.1, 8.96, 12.2], [-4.65, 8.06, 13.45], [-1.55, -0.9, 14.71], [-3.11, 8.95, 17.18], [-4.65, 8.05, 18.42], [-1.54, -0.91, 19.72], [-5.99, -6.07, 37.7], [-8.87, 2.25, 35.98], [-0.23, 0.58, 33.98], [-5.99, -6.07, 32.01], [-8.87, 2.24, 30.28], [-0.23, 0.58, 27.59], [-6.01, -6.03, 25.91], [-8.81, 2.17, 23.63], [-0.08, 0.62, 22.05], [-6.66, 1.22, 37.7], [-6.44, -1.2, 35.98], [-8.65, -0.19, 33.98], [-6.66, 1.22, 32.01], [-6.43, -1.21, 30.28], [-8.65, -0.19, 27.59], [-6.64, 1.23, 26.05], [-6.36, -1.22, 23.93], [-8.71, -0.26, 22.05], [-4.89, 5.06, 37.7], [-4.66, 2.63, 35.98], [-6.88, 3.65, 33.98], [-4.88, 5.06, 32.01], [-4.66, 2.63, 30.28], [-6.88, 3.65, 27.59], [-4.88, 5.05, 26.05], [-4.66, 2.63, 23.81], [-6.77, 3.55, 21.98], [-4.22, -2.23, 37.7], [-7.1, 6.09, 35.98], [-6.22, -3.64, 33.98], [-4.22, -2.23, 32.01], [-7.1, 6.08, 30.28], [-6.22, -3.64, 27.59], [-4.26, -2.27, 25.9], [-7.15, 6.08, 23.93], [-6.19, -3.61, 22.31], [-2.45, 1.61, 37.7], [-2.23, -0.82, 35.98], [-4.44, 0.2, 33.98], [-2.44, 1.6, 32.01], [-2.22, -0.83, 30.28], [-4.44, 0.2, 27.59], [-2.46, 1.62, 26.04], [-2.11, -0.72, 23.62], [-4.33, 0.34, 22.0], [-8.43, -2.62, 37.7], [-8.21, -5.04, 35.98], [-2.67, 4.04, 33.98], [-8.43, -2.62, 32.01], [-8.21, -5.05, 30.28], [-2.67, 4.04, 27.59], [-8.38, -2.61, 25.92], [-8.21, -4.95, 23.91], [-2.81, 4.01, 21.98], [-3.11, 8.9, 37.7], [-2.89, 6.47, 35.98], [-5.11, 7.49, 33.98], [-3.11, 8.9, 32.01], [-2.89, 6.47, 30.28], [-5.11, 7.49, 27.59], [-3.11, 8.89, 25.99], [-2.99, 6.49, 23.63], [-5.15, 7.6, 22.06]], "largest_force_eV_per_A": 0.068}, "notes_on_the_results": {"warnings": ["Sb₂Te has few states at its Fermi level, which its faces, strain or doping can therefore move, and it's calculated without spin–orbit coupling. On this k-mesh its slab shows a gap of 0.20 eV, within which that level is unsure, and the standard errors allow half of it."]}, "run_times": ["structure search with the learned potential PET-MAD and D3 (180 atoms): 295 s on 16 vCPUs (AMD EPYC).", "r²SCAN+rVV10 relaxation of a slab in our DFT code, 5 runs (63 to 180 atoms): 65 to 1,004 s each on 16 vCPUs (Intel Xeon).", "r²SCAN+rVV10 single point of a slab in our DFT code, 2 runs (180 atoms): 298 to 311 s each on 60 vCPUs (Intel Xeon).", "r²SCAN+rVV10 single point of a slab in our DFT code, 3 runs (63 to 117 atoms): 50 to 132 s each on 16 vCPUs (Intel Xeon)."]}